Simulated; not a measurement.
{"formula": "CeSc(BO3)2", "space_group": "R-3", "property": "orbital make-up of the electronic states", "method": {"name": "r²SCAN+U (U = 1 eV on Ce), with Löwdin's projections of the states", "program": "dft", "known_error": "We haven't tested it with a U on an f shell, and without a U another choice of orbitals often changes a share by 10 to 60% of itself, and typically moves a centre by 0.1 eV, or by 0.3 for an early metal's d and 0.7 for a metal's p."}, "notes": ["The DFT code projects the states on free atoms' orbitals, made orthogonal by Löwdin's method, and our own script averages over energy, so counts and shares are approximate.", "A shell's centre is the mean energy of the middle 80% of its filled states, over all its element's atoms, and its marks are the means around their 10% and 90% points. Its count includes its share of the bonds, so a formally empty shell has one too.", "What a shell has below the lowest energy that is counted, as in the 2s bands of N, O and F, is left out, so its count can be short.", "Energies are from the valence-band top, and states are counted down to −12 eV. A shell may have gaps between its marks, so its centre is a mean and needn't be a level. Weight in a distant band can pull a mark far out, and the centre too.", "The U lowers the filled states of the shell that it acts on and raises the empty ones, so these figures depend on its size.", "The shares of the highest filled and the lowest empty state are means over any states that are degenerate with them. Those within 0.3 eV can differ, since a flatter band nearby can outweigh that state.", "The rest of the states lies in shells that aren't named, such as most elements' outer s, or in no orbital, as between the atoms. Most metals' empty p shells aren't projected on, so their neighbours' counts and shares take in part of that weight.", "The d shells of Ce and Sc are wide enough to take in part of the neighbours' states, so their weight in the filled states can be too high.", "These states are calculated without spin–orbit coupling, which would split Ce 4f.", "The remaining notes are on the crystal's structure and ground state.", "In our tests on UO₂, CeO₂ and CeF₃, the gap in r²SCAN+U was about 1 to 3 eV too narrow (against the measured gaps in Chen and Kaltsoyannis, J. Phys. Chem. C 126, 11426, 2022; Lukens et al., Chemical Science, 2023; and Itoh et al., Journal of Luminescence, 2009).", "r²SCAN+U can choose the wrong magnetic order, or give one to a crystal that really has none."], "caution": "The crystal's structure or ground state is in some doubt; see the notes after the results.", "values": {"filled_shells": {"Ce 5d": {"electrons_per_atom": 1.0, "centre_eV": -5.29, "lower_mark_eV": -7.6, "upper_mark_eV": -3.3}, "Ce 4f": {"electrons_per_atom": 1.2, "centre_eV": -0.29, "lower_mark_eV": -3.5, "upper_mark_eV": 0.0}, "Sc 3d": {"electrons_per_atom": 1.1, "centre_eV": -5.31, "lower_mark_eV": -7.8, "upper_mark_eV": -3.2}, "B 2p": {"electrons_per_atom": 1.0, "centre_eV": -6.53, "lower_mark_eV": -7.2, "upper_mark_eV": -5.3}, "O 2p": {"electrons_per_atom": 4.9, "centre_eV": -4.84, "lower_mark_eV": -7.6, "upper_mark_eV": -2.9}}, "shares_within_0.3_eV_of_the_valence_band_top_percent": {"Ce 4f": 99, "O 2p": 1}, "shares_within_0.3_eV_of_the_conduction_band_bottom_percent": {"Ce 4f": 94, "Sc 3d": 2, "O 2p": 2, "B 2p": 1, "the rest": 1}, "shares_of_the_highest_filled_state_percent": {"Ce 4f": 99, "O 2p": 1}, "shares_of_the_lowest_empty_state_percent": {"Ce 4f": 94, "B 2p": 5, "the rest": 1}, "other_spins_edge_below_the_valence_band_top_eV": 2.42, "other_spins_edge_above_the_conduction_band_bottom_eV": 0.69, "top_and_bottom_have_opposite_spins": false}, "structure": {"cell": {"a": 4.96, "c": 16.428}, "sites": [["Ce", "3a", 0, 0, 0], ["Sc", "3b", 0, 0, 0.5], ["B", "6c", 0, 0, 0.2418], ["O", "18f", 0.0386, 0.2947, 0.2438]], "relaxed_in": "r²SCAN+U (U = 1 eV on Ce)", "starting_structure": "a calculated one from the Alexandria database"}, "ground_state": {"method": "r²SCAN+U", "program": "dft", "energy_above_hull_meV_per_atom": 7, "magnetic_order": "ferromagnetic", "kind_of_order_is_decided_in_this_method": false}, "notes_on_the_results": {"notes": ["The remaining notes are on the crystal's structure and ground state.", "The magnetic order is undecided, since the lowest states are too close to rank with confidence.", "The gap depends on the order: in r²SCAN+U and on the same k-points, another state, with opposed spins and no net moment, has a gap that is 0.06 eV wider.", "The electrons with a U may settle in several states, and this is the lowest that a search found in this cell."]}, "run_times": {"this_property": ["r²SCAN+U single point with density of states (10 atoms, 6×6×6 k-mesh, 13×13×13 k-mesh for the density of states, spin-polarised): 19 s on 16 vCPUs (AMD EPYC)."]}}